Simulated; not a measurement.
{"formula": "Sr2H3I", "space_group": "P-3m1", "property": "band gap under pressure", "method": {"name": "r²SCAN, from cells of slightly less and more volume with the shape and atoms relaxed, at 0 K", "program": "dft", "known_error": "In our tests of r²SCAN on nine mostly stiff crystals without moments, the gap's dE/d ln V was on average 1.0 eV from the measured one and its dE/dP 7 meV per GPa, though a soft crystal's error per GPa can be many times that."}, "notes": ["The slopes leave out spin–orbit coupling, which can change them.", "The remaining notes are on the crystal's structure and ground state.", "The gap in r²SCAN is typically 20 to 30% too narrow, by our tests."], "caution": "Some of these results are doubtful; see the notes after them.", "values": {"gap_slope_with_pressure_meV_per_GPa": 31.1, "gap_slope_with_log_volume_eV": -1.08, "least_direct_gap_slope_with_log_volume_eV": 0.28, "hydrostatic_bulk_modulus_GPa": 34.7}, "structure": {"cell": {"a": 4.237, "c": 7.672}, "sites": [["Sr", "2d", "1/3", "2/3", 0.1785], ["H", "1a", 0, 0, 0], ["H", "2d", "1/3", "2/3", 0.8568], ["I", "1b", 0, 0, 0.5]], "relaxed_in": "r²SCAN", "starting_structure": "a calculated one from the Materials Project"}, "ground_state": {"method": "r²SCAN", "program": "dft", "energy_above_hull_meV_per_atom": 2, "band_gap_eV": 2.65, "band_gap_with_spin_orbit_eV": 2.65, "magnetic_order": "none"}, "notes_on_the_results": {"notes": ["With 2% less and more volume (steps of 0.02 in ln V), and the shape and atoms relaxed, the pressure changes by +0.72 and −0.66 GPa, which is a bulk modulus of 34.7 GPa. Each 1% of volume changes a by 0.31% and c by 0.37%.", "The r²SCAN gap changes by +22 meV when squeezed and by −21 meV when stretched, so dE/d ln V is −1.08 eV and dE/dP is 31.1 meV per GPa.", "The least direct gap changes by −6 meV when squeezed and by +5 meV when stretched, so its dE/d ln V is 0.28 eV and its dE/dP is −8.0 meV per GPa.", "A slope of under 1 eV in the volume is within the method's error, so even its sign is unsure."]}, "run_times": {"this_property": ["r²SCAN relaxation in a fixed cell, 5 runs (6 atoms, 375 k-points): from 6 s (1 step) to 11 s (5 steps) on 4 vCPUs (AMD EPYC), summing to 42 s.", "r²SCAN single point with band energies, 3 runs (6 atoms, bands at 49 k-points): from 5 s (81 k-points) to 11 s (108 k-points) on 4 vCPUs (AMD EPYC), summing to 22 s.", "Together these used 4.3 vCPU-minutes."]}}